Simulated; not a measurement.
{"formula": "MgZn3Se4", "space_group": "P-43m", "property": "shifts of the vibrations at Γ with pressure", "method": {"name": "harmonic modes at Γ, from force constants by perturbation theory in r²SCAN, in cells with 2% less and more volume, with the shape and atoms relaxed", "program": "The DFT code, with our own scripts for the modes and their slopes", "known_error": "In our tests on 14 insulators without moments, half of 62 measured slopes, all under 10 cm⁻¹ per GPa, were met within 0.4, and nine in ten within 1.1."}, "notes": ["A Grüneisen parameter is −d ln ν/d ln V, and a slope is that times the frequency over the bulk modulus, both at zero pressure and 0 K.", "In our tests, two codes' Grüneisen parameters differed by up to 0.15 for lines above 170 cm⁻¹, and mostly by up to 0.4 for those from 90 to 150, and none under 90 was compared. For a line near 90 cm⁻¹ that pressure softens fast, they were −5.9 and −4.4.", "Polar modes are taken at their transverse frequencies.", "The remaining notes are on the crystal's structure and ground state.", "The gap in r²SCAN is typically 20 to 30% too narrow, by our tests."], "structure": {"cell": {"a": 5.738}, "sites": [["Mg", "1a", 0, 0, 0], ["Zn", "3c", 0, 0.5, 0.5], ["Se", "4e", 0.2562, 0.2562, 0.2562]], "relaxed_in": "r²SCAN", "starting_structure": "an ordered model of a disordered alloy, made by putting other elements into a structure from the Materials Project or the Crystallography Open Database and relaxing it with the learned potential PET-OMat"}, "values": {"highest_mode_slope_cm-1_per_GPa": 7.6, "highest_mode_gruneisen_parameter": 1.53, "least_gruneisen_parameter_of_modes_from_50_cm-1": -1.4, "modes": [{"frequency_cm-1": 71, "symmetry": "T1", "allowed_in": "neither Raman nor infrared", "gruneisen_parameter": -1.3, "slope_cm-1_per_GPa": -1.5, "kinetic_energy_and_motion": "Zn 63%, Se 37%"}, {"frequency_cm-1": 78, "symmetry": "T2", "allowed_in": "Raman and infrared", "gruneisen_parameter": -1.4, "slope_cm-1_per_GPa": -1.8, "kinetic_energy_and_motion": "Se 55%, Zn 32%"}, {"frequency_cm-1": 188, "symmetry": "E", "allowed_in": "Raman", "gruneisen_parameter": 1.32, "slope_cm-1_per_GPa": 4.1, "kinetic_energy_and_motion": "Se 100%"}, {"frequency_cm-1": 189, "symmetry": "A1", "allowed_in": "Raman", "gruneisen_parameter": 1.17, "slope_cm-1_per_GPa": 3.6, "kinetic_energy_and_motion": "Se 100%"}, {"frequency_cm-1": 198, "symmetry": "T2", "allowed_in": "Raman and infrared", "gruneisen_parameter": 1.34, "slope_cm-1_per_GPa": 4.4, "kinetic_energy_and_motion": "Zn 77%, Se 23%; stretches Zn–Se"}, {"frequency_cm-1": 199, "symmetry": "T1", "allowed_in": "neither Raman nor infrared", "gruneisen_parameter": 2.16, "slope_cm-1_per_GPa": 7.1, "kinetic_energy_and_motion": "Se 63%, Zn 37%; stretches Zn–Se"}, {"frequency_cm-1": 200, "symmetry": "T2", "allowed_in": "Raman and infrared", "gruneisen_parameter": 1.9, "slope_cm-1_per_GPa": 6.3, "kinetic_energy_and_motion": "Zn 53%, Se 47%; stretches Zn–Se"}, {"frequency_cm-1": 300, "symmetry": "T2", "allowed_in": "Raman and infrared", "gruneisen_parameter": 1.53, "slope_cm-1_per_GPa": 7.6, "kinetic_energy_and_motion": "Mg 82%, Se 17%; stretches Mg–Se"}], "bulk_modulus_GPa": 61}, "ground_state": {"method": "r²SCAN", "program": "dft", "energy_above_hull_meV_per_atom": 14, "magnetic_order": "none"}, "notes_on_the_results": {"notes": ["A separate calculation of its harmonic spectrum, by frozen waves, found no imaginary mode at its own wavevectors."]}, "run_times": {"this_property": ["r²SCAN relaxation in a fixed cell, 3 runs (8 atoms, 256 k-points, 2 steps): 14 to 15 s each on 4 vCPUs (AMD EPYC), summing to 43 s.", "r²SCAN DFPT Γ-point phonons with their ground state, 3 runs (8 atoms, 5×5×5 k-mesh): 13 to 17 s each on 16 vCPUs (AMD EPYC), summing to 45 s.", "Together these used 15 vCPU-minutes."]}}